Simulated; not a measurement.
{"formula": "MnIrPtAl", "space_group": "I-4m2", "property": "magnetic moments under pressure", "method": {"name": "r²SCAN, from cells of slightly less and more volume with the shape and atoms relaxed, at 0 K", "program": "dft", "known_error": "In our tests of r²SCAN on three strongly magnetic metals, the net moment's fall with pressure was within 12% of the measured one in two of them, but three times too small in YFe₂, and in 29 crystals whose d ln m/d ln V was 1 or more, another meta-GGA found no magnetic order in half, and typically differed by a factor of two in the rest."}, "notes": ["The values leave out spin–orbit coupling.", "The remaining notes are on the crystal's structure and ground state.", "r²SCAN can give a metal moments that are too large, or that the real one lacks, and can choose the wrong order."], "caution": "The crystal's structure or ground state is in some doubt; see the notes after the results.", "values": {"log_moment_slope_with_log_volume": 0.47, "hydrostatic_bulk_modulus_GPa": 215}, "structure": {"cell": {"a": 4.067, "c": 6.829}, "sites": [["Mn", "2a", 0, 0, 0], ["Ir", "2c", 0, 0.5, 0.25], ["Pt", "2d", 0, 0.5, 0.75], ["Al", "2b", 0, 0, 0.5]], "relaxed_in": "r²SCAN", "starting_structure": "a calculated one from the Alexandria database"}, "ground_state": {"method": "r²SCAN", "program": "dft", "energy_above_hull_meV_per_atom": 72, "magnetic_order": "antiferromagnetic"}, "notes_on_the_results": {"notes": ["With 2% less and more volume (steps of 0.02 in ln V), and the shape and atoms relaxed, in the same magnetic order, the pressure changes by +4.51 and −4.10 GPa, which is a bulk modulus of 215 GPa. Each 1% of volume changes a by 0.34% and c by 0.32%.", "The integral of the spin density's size, which is 1.10 μB per atom, changes by −0.95% when squeezed and by +0.93% when stretched, so d ln m/d ln V is 0.47.", "The remaining notes are on the crystal's structure and ground state.", "The crystal's relaxation began in space group F-43m with 4 atoms in the primitive cell, and didn't keep that symmetry.", "Against the structure on which the magnetic orders were first compared, the lowest one's relaxation strains the crystal by up to 11.3%."]}, "run_times": {"this_property": ["r²SCAN relaxation in a fixed cell, 7 runs (8 atoms, 720 k-points, spin-polarised, 1 step): 9 to 22 s each on 16 vCPUs, summing to 2.0 min."]}}